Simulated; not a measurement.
{"formula": "CaZnGaAl2", "space_group": "I4mm", "property": "relaxed structure and formation energy", "method": {"name": "r²SCAN", "program": "dft", "known_error": "On alloys and other crystals with few anions or none in our tests, it missed measured formation enthalpies by 0.05 eV per atom and volumes by 1.5% on average. Its competing phases and elements may have used one too. Put on one zero, their energies agreed within 0.13 meV per atom in nine of ten, but about one magnetic run in fifty ended in another state."}, "notes": ["A learned potential took the relaxation's first steps, and DFT finished it. No distortion of lower symmetry was looked for, except any that an order of spins or orbitals brings, so the crystal may be unstable against one.", "The hull is built from a list of measured and predicted phases of these elements, in the same method. Most of those were relaxed by a learned potential and then loosely by DFT, which in a few left the potential's cell as it was.", "The states at the Fermi level are averaged over about 0.1 eV.", "The formation energy is relative to fcc Ca, hcp Zn, α-Ga and fcc Al.", "Our list of phases has no other structure of this formula, so none was compared."], "structure": {"cell": {"a": 4.128, "c": 11.249}, "sites": [["Ca", "2a", 0, 0, 0], ["Zn", "2a", 0, 0, 0.3884], ["Ga", "2a", 0, 0, 0.6073], ["Al", "4b", 0, 0.5, 0.2511]], "relaxed_in": "r²SCAN", "before_relaxation": {"source": "a calculated one from the Open Quantum Materials Database", "space_group": "I4mm", "cell": {"a": 4.142, "c": 11.368}, "sites": [["Ca", "2a", 0, 0, 0], ["Zn", "2a", 0, 0, 0.3894], ["Ga", "2a", 0, 0, 0.6073], ["Al", "4b", 0, 0.5, 0.2512]]}}, "values": {"formation_energy_eV_per_atom": -0.411, "energy_above_hull_meV_per_atom": 0, "cohesive_energy_eV_per_atom": 3.13, "band_gap_eV": 0.0, "states_at_fermi_level_per_eV_per_atom": 0.19, "unenhanced_sommerfeld_coefficient_mJ_per_K2_per_mol_of_atoms": 0.45, "density_g_per_cm3": 3.97, "volume_Å3_per_atom": 19.16, "magnetic_order": "none", "dimensions_of_bonding": 3, "is_polar": true, "nearest_neighbours_Å": {"Zn–Ga": 2.46, "Zn–Al": 2.58, "Ca–Ga": 3.16}, "neighbours": {"Ca": "4 Ga at 3.16 Å, 4 Zn at 3.18 Å and 8 Al (4 at 3.48 and 4 at 3.50 Å)", "Zn": "1 Ga at 2.46 Å, 4 Al at 2.58 Å and 4 Ca at 3.18 Å", "Ga": "1 Zn at 2.46 Å, 4 Al at 2.62 Å and 4 Ca at 3.16 Å", "Al": "2 Zn at 2.58 Å, 2 Ga at 2.62 Å, 4 Al at 2.92 Å and 4 Ca (2 at 3.48 and 2 at 3.50 Å) [distorted cuboctahedron]"}, "lowest_mixture_of_other_formulas": [{"formula": "CaZnAl3", "space_group": "I4mm", "share_of_atoms": 0.5, "formation_energy_eV_per_atom": -0.314, "structure_is_from": "OQMD"}, {"formula": "CaZnGa2Al", "space_group": "I-4m2", "share_of_atoms": 0.5, "formation_energy_eV_per_atom": -0.437, "structure_is_from": "OQMD"}], "energy_above_that_mixture_meV_per_atom": -35}, "notes_on_the_results": {"notes": ["The relaxed crystal is itself among the listed phases, one from OQMD.", "No moments survive from a start with parallel spins."]}, "run_times": {"relaxation_and_ground_state": ["The learned potential PET-MAD, first guess at the structure, which DFT may not use (5 atoms): 12 s on 4 vCPUs (Intel Xeon).", "r²SCAN single point, 4 runs (5 atoms): from 8 s (400 k-points, light settings) to 12 s (400 k-points, spin-polarised, light settings) on 4 vCPUs (AMD EPYC), summing to 41 s.", "r²SCAN relaxation (5 atoms, 400 k-points, 6 steps): 17 s on 4 vCPUs (AMD EPYC).", "r²SCAN single point with band energies (5 atoms, 512 k-points, bands at 187 k-points): 19 s on 4 vCPUs (AMD EPYC).", "Together these used 5.9 vCPU-minutes."]}}